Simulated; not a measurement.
{"formula": "Cs2YbCl4", "space_group": "I4/mmm", "property": "Bader charges", "method": {"name": "r²SCAN+rVV10, with Bader's analysis of the density", "program": "our DFT code", "known_error": "In our tests on over 100 crystals, our DFT code's and VASP's mean charges of an element differed by 0.01 e in the median, and by about 0.3 e at most, in perchlorates, where our DFT code's match a calculation with all the electrons."}, "notes": ["A Bader charge is not an oxidation state: in a salt it's usually smaller, and in an alloy it also counts how the atoms share the space.", "Our own script averages the atoms' charges, and gives any maximum of the density on a bond between two like atoms of a non-metal or metalloid to those atoms.", "The values leave out spin–orbit coupling.", "The remaining notes are on the crystal's structure and ground state.", "r²SCAN binds trivalent Yb too weakly, by about 0.6 eV for each Yb atom beyond its usual error, and divalent YbCl₂ by 0.4, in our tests against measurement.", "r²SCAN puts ytterbium's filled 4f states too high, so the real gap may be much wider than r²SCAN's.", "The ground state's two gaps alone don't show whether spin–orbit coupling has inverted the bands.", "With spin–orbit coupling a gap in r²SCAN+rVV10 is usually too narrow, unless the bands are inverted, so it needn't be nearer the real one than the gap without."], "structure": {"cell": {"a": 5.325, "c": 17.134}, "sites": [["Cs", "4e", 0, 0, 0.3571], ["Yb", "2a", 0, 0, 0], ["Cl", "4c", 0, 0.5, 0], ["Cl", "4e", 0, 0, 0.1585]], "relaxed_in": "r²SCAN+rVV10", "starting_structure": "a calculated one from the Materials Project"}, "values": {"mean_charges_e": {"Cs": 0.87, "Yb": 1.59, "Cl": -0.83}, "mean_basin_volumes_Å3": {"Cs": 39.3, "Yb": 15.5, "Cl": 34.6}}, "ground_state": {"method": "r²SCAN+rVV10", "program": "our DFT code", "energy_above_hull_meV_per_atom": 6, "magnetic_order": "none"}, "notes_on_the_results": {"notes": ["The basins leave out 4% of the cell, where the density is under 0.001 electrons per bohr³."]}, "run_times": {"this_property": ["Our DFT code, r²SCAN+rVV10 single point with Bader charges (7 atoms, 147 k-points): 15 s on 4 vCPUs (AMD EPYC)."]}}